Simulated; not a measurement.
{"formula": "Ca2YbCu2O4Br2", "space_group": "I4/mmm", "property": "Bader charges", "method": {"name": "r²SCAN+U+rVV10 (U = 3 eV on Cu), with Bader's analysis of the density", "program": "our DFT code", "known_error": "In our tests on over 100 crystals, our DFT code's and VASP's mean charges of an element differed by 0.01 e in the median, and by about 0.3 e at most, in perchlorates, where our DFT code's match a calculation with all the electrons."}, "notes": ["A Bader charge is not an oxidation state: in a salt it's usually smaller, and in an alloy it also counts how the atoms share the space.", "Our own script averages the atoms' charges, and gives any maximum of the density on a bond between two like atoms of a non-metal or metalloid to those atoms.", "Electrons between the atoms, as in an electride, count as an atom's unless the density has a maximum there.", "The values leave out spin–orbit coupling.", "The remaining notes are on the crystal's structure and ground state.", "r²SCAN binds trivalent Yb too weakly, by about 0.6 eV for each Yb atom beyond its usual error, and divalent YbCl₂ by 0.4, in our tests against measurement. It also puts Yb's filled 4f levels too high, which narrows the gap of a compound of divalent Yb or closes it.", "r²SCAN+U+rVV10 can choose the wrong magnetic order, or give one to a crystal that really has none."], "caution": "The crystal's structure or ground state is in some doubt; see the notes after the results.", "structure": {"cell": {"a": 3.882, "c": 22.934}, "sites": [["Ca", "4e", 0, 0, 0.1338], ["Yb", "2a", 0, 0, 0], ["Cu", "4e", 0, 0, 0.4362], ["O", "8g", 0, 0.5, 0.065], ["Br", "4e", 0, 0, 0.3068]], "relaxed_in": "r²SCAN+U+rVV10 (U = 3 eV on Cu)", "starting_structure": "a calculated one from the Open Quantum Materials Database"}, "values": {"mean_charges_e": {"Ca": 1.58, "Yb": 1.95, "Cu": 0.88, "O": -1.32, "Br": -0.79}, "mean_basin_volumes_Å3": {"Ca": 12.7, "Yb": 12.4, "Cu": 10.1, "O": 11.7, "Br": 34.0}}, "ground_state": {"method": "r²SCAN+U+rVV10", "program": "our DFT code", "energy_above_hull_meV_per_atom": 79, "magnetic_order": "antiferromagnetic"}, "notes_on_the_results": {"notes": ["The remaining notes are on the crystal's structure and ground state.", "The crystal comes out as a metal with its U, which suits insulators: a U favours moments, and an order of charges or orbitals that would open a gap can be missed."]}, "run_times": {"this_property": ["Our DFT code, r²SCAN+U+rVV10 single point with Bader charges (22 atoms, 315 k-points, spin-polarised): 3.8 min on 16 vCPUs (Intel Xeon)."]}}